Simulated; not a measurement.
{"formula": "La2Hf2O5Se2", "space_group": "I4/mmm", "property": "relaxed structure and formation energy", "method": {"name": "r²SCAN", "program": "dft", "known_error": "On oxides and halides in our tests, it missed measured formation enthalpies by 0.07 eV per atom and volumes by 1% on average. Its competing phases and elements may have used any of our builds. Put on one zero, their energies agreed within 0.13 meV per atom in nine of ten, but about one magnetic run in fifty ended in another state."}, "notes": ["A learned potential took the relaxation's first steps, and DFT finished it. No distortion of lower symmetry was looked for, except any that an order of spins or orbitals brings, so the crystal may be unstable against one.", "The values with spin–orbit coupling rest on a further run, with no atom moved. All the others leave it out.", "The hull is built from a list of measured and predicted phases of these elements, in the same method. Most of those were relaxed by a learned potential and then loosely by DFT, which in a few left the potential's cell as it was.", "In our tests the cohesive energies of 22 transition metals missed by 0.4 eV per atom on average, and a compound carries its elements' errors in proportion.", "A label such as O1 counts that element's sites, in the structure's order.", "Our list of phases has no other structure of this formula, so none was compared.", "The gap in r²SCAN is typically 20 to 30% too narrow, by our tests.", "With spin–orbit coupling a gap in r²SCAN is usually too narrow, so it needn't be nearer the real one than the gap without."], "values": {"formation_energy_eV_per_atom": -3.366, "energy_above_hull_meV_per_atom": 15, "cohesive_energy_eV_per_atom": 6.99, "band_gap_eV": 2.27, "gap_is_direct": true, "least_direct_gap_eV": 2.27, "density_g_per_cm3": 7.09, "volume_Å3_per_atom": 18.58, "magnetic_order": "none", "formation_energy_with_spin_orbit_eV_per_atom": -3.363, "band_gap_with_spin_orbit_eV": 2.13, "least_direct_gap_with_spin_orbit_eV": 2.13, "dimensions_of_bonding": 3, "is_polar": false, "nearest_neighbours_Å": {"Hf–O": 1.93, "La–O": 2.6, "La–Se": 3.04}, "neighbours": {"La": "4 O at 2.60 Å and 5 Se (4 at 3.04 and 1 at 3.28 Å)", "Hf": "5 O (1 at 1.93 and 4 at 2.09 Å) and 1 Se at 3.12 Å [HfO₅Se octahedron, uneven bonds, angles 76 to 104°]", "O1": "2 Hf at 1.93 Å (180° apart)", "O2": "2 Hf at 2.09 Å (152° apart) and 2 La at 2.60 Å", "Se": "5 La (4 at 3.04 and 1 at 3.28 Å) and 1 Hf at 3.12 Å"}, "shortest_distances_of_other_pairs_Å": {"La–Hf": 3.58, "Hf–Hf": 3.86}, "lowest_mixture_of_other_formulas": [{"formula": "HfO2", "space_group": "P2_1/c", "share_of_atoms": 0.545, "formation_energy_eV_per_atom": -3.802, "structure_is_from": "the Materials Project"}, {"formula": "La2OSe2", "space_group": "P2_1/c", "share_of_atoms": 0.455, "formation_energy_eV_per_atom": -2.876, "structure_is_from": "the Materials Project"}], "energy_above_that_mixture_meV_per_atom": 15}, "structure": {"cell": {"a": 4.061, "c": 24.788}, "sites": [["La", "4e", 0, 0, 0.3361], ["Hf", "4e", 0, 0, 0.0779], ["O", "2a", 0, 0, 0], ["O", "8g", 0, 0.5, 0.0983], ["Se", "4e", 0, 0, 0.2037]], "relaxed_in": "r²SCAN", "before_relaxation": {"source": "a calculated one from the Open Quantum Materials Database", "space_group": "I4/mmm", "cell": {"a": 4.051, "c": 24.709}, "sites": [["La", "4e", 0, 0, 0.336], ["Hf", "4e", 0, 0, 0.0781], ["O", "2a", 0, 0, 0], ["O", "8g", 0, 0.5, 0.0984], ["Se", "4e", 0, 0, 0.2041]]}}, "notes_on_the_results": {"notes": ["Through its 4 O and 5 Se, La shares faces with 4 La and 4 Hf, edges with 4 La, and corners with 4 La and 1 Hf. Through its 5 O and 1 Se, Hf shares faces with 4 La, and corners with 1 La and 5 Hf (Hf–O–Hf 152 to 180°).", "The formation energy is relative to double hcp La, hcp Hf, O₂ molecules and trigonal Se.", "No moments survive from a start with parallel spins.", "The band gap is direct, at the zone-boundary point k = (0, 0, 1). Here k is in the reciprocal axes of the conventional cell."]}, "run_times": {"relaxation_and_ground_state": ["The learned potential PET-MAD, first guess at the structure, which DFT may not use (11 atoms): 12 s on 4 vCPUs (AMD EPYC).", "r²SCAN single point, 3 runs (11 atoms): from 9 s (49 k-points) to 16 s (243 k-points) on 4 vCPUs (AMD EPYC), summing to 36 s.", "r²SCAN relaxation (11 atoms, 49 k-points, 6 steps): 12 s on 4 vCPUs (AMD EPYC).", "r²SCAN single point with band energies, 4 runs (11 atoms, 49 k-points): from 7 s (bands at 6 k-points) to 14 s (bands at 45 k-points) on 4 vCPUs (AMD EPYC), summing to 38 s.", "r²SCAN+SOC single point with band energies (11 atoms, 49 k-points, bands at 8 k-points): 22 s on 4 vCPUs (AMD EPYC).", "r²SCAN+SOC single point with band energies (11 atoms, 49 k-points, with a search for the band edges over many further k-points): 16 s on 16 vCPUs (AMD EPYC).", "Together these used 12 vCPU-minutes."]}}